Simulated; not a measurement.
{"formula": "CuAuSe2S2", "space_group": "P2_1/m", "property": "elastic stiffness", "method": {"name": "r²SCAN, from the stresses under strains of about 1% with the atoms relaxed, at 0 K", "program": "dft", "known_error": "In our tests of r²SCAN on semiconductors and insulators without moments, the bulk modulus was typically 6% from the measured one (167 crystals), and the shear modulus 4%, mostly too high (57). The strained cells have tetrahedra with Blöchl's correction."}, "notes": ["The constants are the independent ones, in Voigt's notation, with x along a and y in the plane of a and b.", "The first three moduli are a polycrystal's, as Hill's means of Reuss's and Voigt's bounds, and they give the sound speeds and the Debye temperature. The hydrostatic bulk modulus is a single crystal's, in the limit of zero pressure. The minimum conductivity is Cahill's estimate of what vibrations alone would carry in the same solid fully disordered, at high temperature, and isn't the crystal's.", "An elastically stable crystal can still have unstable vibrations.", "The values leave out spin–orbit coupling.", "The remaining notes are on the crystal's structure and ground state.", "r²SCAN puts Cu's and Ag's filled d levels too high, so such a compound's gap is typically 0.6 to 1.1 eV too narrow, and can close."], "caution": "Some of these results are doubtful; see the notes after them.", "structure": {"cell": {"a": 4.376, "b": 7.243, "c": 7.947, "beta": 92.81}, "sites": [["Cu", "2e", 0.4926, 0.25, 0.34], ["Au", "2a", 0, 0, 0], ["Se", "4f", 0.1118, 0.5031, 0.3101], ["S", "2e", 0.5849, 0.25, 0.6278], ["S", "2e", 0.6802, 0.25, 0.0744]], "relaxed_in": "r²SCAN", "starting_structure": "a calculated one from the Open Quantum Materials Database"}, "values": {"bulk_modulus_GPa": 43.0, "shear_modulus_GPa": 25.6, "young_modulus_GPa": 64.2, "poisson_ratio": 0.25, "elastically_stable": true, "elastic_constants_GPa": {"C11": 35.9, "C12": 29.4, "C13": 31.2, "C22": 100, "C23": 24.4, "C33": 152, "C44": 30.2, "C55": 24.0, "C66": 26.2, "C15": 0.2, "C25": 0.9, "C35": 14.5, "C46": 5.7}, "density_g_per_cm3": 6.37, "hydrostatic_bulk_modulus_GPa": 35.1, "bulk_modulus_bounds_GPa": [35.1, 50.9], "shear_modulus_bounds_GPa": [21.7, 29.6], "universal_anisotropy_index": 2.3, "bulk_over_shear_modulus": 1.68, "young_moduli_along_x_y_z_GPa": [23.0, 76.1, 116], "linear_compressibilities_along_x_y_z_per_TPa": [24.9, 2.41, 1.19], "longitudinal_sound_speed_km_per_s": 3.48, "transverse_sound_speed_km_per_s": 2.01, "mean_sound_speed_km_per_s": 2.23, "debye_temperature_K": 241, "minimum_lattice_thermal_conductivity_W_per_m_K": 0.55}, "ground_state": {"method": "r²SCAN", "program": "dft", "energy_above_hull_meV_per_atom": 42, "magnetic_order": "none"}, "notes_on_the_results": {"notes": ["The crystal is so anisotropic that its polycrystal's moduli are only a rough guide."]}, "run_times": {"this_property": ["r²SCAN relaxation in a fixed cell for the elastic constants, 8 runs (12 atoms, 1,215 k-points): from 52 s (6 steps) to 88 s (5 steps) on 16 vCPUs (AMD EPYC), summing to 8.7 min."]}}